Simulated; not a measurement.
{"step": "O2* → 2 O*", "covered_by": "hfac*, 3 in the cell, or 1.9 a nm²", "abbreviations": {"hfac": "hexafluoroacetylacetonate, C5HO2F6"}, "face": "Ir(111)", "about": "Part of a network of reactions for the thermal atomic layer deposition of Ir on itself. The slab was cut from the crystal at rev-vdW-DF2's lattice (a = 3.859 Å), and is 11.1 Å thick, with its lowest 67% of atoms held. In rev-vdW-DF2's tests of this slab with Cl, CO and an adatom, a finer k-mesh than the energies' moved an energy of adsorption by up to 0.02 eV (1.0%), a wider cell (where the site was the same) by 0.05 eV (2.3%), and more held layers by 0.06 eV (2.9%), where the percentages are of those energies' mean size.", "method": "Plane-wave PAW DFT in our DFT code. rev-vdW-DF2 made the structures and vibrations, from starts that learned potentials proposed, and r²SCAN+rVV10, optB88-vdW and RPBE are single points on those structures. optB88-vdW is close kin to rev-vdW-DF2, so their agreement shows little. RPBE has no dispersion, so it binds large fragments too weakly, to the slab and to each other. A star marks what is adsorbed. Energies are electronic, with no zero-point energy unless they say so. PET-MAD ran with D3 dispersion. The slab is Ir150, with its lowest 100 atoms held, in a cell of 1.61 nm² by 30 Å, with a dipole correction. Its k-mesh is 2×2 shifted for structures and 3×3 shifted for energies, which are extrapolated from a Gaussian smearing of 0.2 eV. Each energy had a search for lower electronic states. rev-vdW-DF2's also tested for a magnet, and the other methods have spin only where it found one. In a bond or a structure the slab's atoms are marked (s) and the layer's (l), and z is from the slab's highest atom under the layer alone. Atoms count as bonded within 1.22 times the sum of their covalent radii plus 0.1 Å, and hollows of different stacking aren't told apart. Wavenumbers are with the slab held still, so by the reduced mass the stretch of a bond to one of its atoms is too low, by up to about half where that atom is much the lighter. The layer is held still too, so the stretch of a heavy atom's bond to one of its light atoms can be several times too low. The layer's copies are spectators, and whatever the equation names is added to them. Every structure has that same count, which stay whole on the slab but are arranged anew, and its energy is taken against the layer alone, as its own search arranged it, which needn't be the lowest way. What is added can squeeze the spectators into the rest of a small cell, which can cost more than on a wide face at this coverage. Only a metal atom that is added, bare or in a complex, may bond to spectators, and not if one of its ligands is their like. Any other bond to one counts as another species, and so as another step. Whether such a layer would form, or last at a process's temperature, isn't tested here. Each reactant and product is at its lowest found, in a cell of its own with the whole layer. But O2* was sought by landing the free molecule, so a lower form may lie behind a barrier. A path may pass through such a form, and the values still count from the given one.", "the_layer_alone_in_rev-vdW-DF2": {"copies_by_their_bonds": {"C to 1 Ir (×2); O to 1 Ir (×2)": 3}}, "search": "The learned potential PET-MAD began 18 scans and 40 guesses with the bonds half made, tried tops in 112 further arrangements of the spectators, and refined the lowest. DFT tried 3 of its lowest paths, and a lower one may exist. Moves between sites, of the spectators too, are taken to be faster than the step.", "known_errors": ["Against 15 barriers of small molecules on Ru, Rh, Ir and NiAl, derived from measurements (three are those of functionals that match molecular beams, one of them RPBE), the mean absolute error was 0.41 eV (46% of the mean size) in rev-vdW-DF2, 0.50 (55%) in r²SCAN+rVV10, 0.35 (39%) in optB88-vdW and 0.16 (18%) in RPBE. On average rev-vdW-DF2 put the 7 from the gas 0.56 eV (77%) too low, the 5 splittings on the surface 0.29 eV (31%) too low and the 3 recombinations 0.28 eV (22%) too high. In rev-vdW-DF2, 29 differences between them of over 0.2 eV (0.87 on average) were 58% off, and 86% had the right sign. So rev-vdW-DF2 missed our pass mark (0.2 eV and 25%, with differences under 50% off and 85% right in sign). RPBE met it. Trends between faces are barely tested. No measured case had a halogen, a precursor or a large ligand, or was on Mo or a silicide.", "That check is of clean faces. Among spectators only two values were checked, water's binding among O on Ru and CO's barrier to burning among O on Rh (with 0.44 of a layer, against the measured 0.5), and the mean absolute error was 0.18 eV (20% of the mean size) in rev-vdW-DF2, 0.33 (37%) in r²SCAN+rVV10, 0.18 (21%) in optB88-vdW and 0.27 (30%) in RPBE. These are too few for a pass.", "A lower arrangement may exist. A fragment that is no step's reactant has seldom had such a start.", "Of 161 random states and tops on covered faces, a search twice as long from another seed found one lower by over 0.1 eV for 29 (18%), by 1.12 eV at most, and only a higher one for 25. It found one for 1 of the 2 that had none.", "In 14 random cases with no spin in the narrower cells, VASP's r²SCAN+rVV10 gave the saddles' heights over their two ends within 0.008 eV of this program's on average (1.0% of their mean size), and 0.04 eV at worst."], "outcome": "The top is a saddle that was converged on DFT's forces, with a negative curvature along its mode. DFT relaxations from its two sides gave the structures before and after it. Those could stop at 0.05 eV/Å, so either may be a shelf and no true minimum.", "top_above_the_reactants_eV": {"covered": {"rev-vdW-DF2": 0.04, "r²SCAN+rVV10": 0.08, "optB88-vdW": 0.04, "RPBE": 0.12, "range": "0.08 eV, of values near zero (0.04 eV without RPBE)"}, "clean": {"rev-vdW-DF2": 0.13, "r²SCAN+rVV10": 0.22, "optB88-vdW": 0.1, "RPBE": 0.13}}, "top_above_the_free_molecule_eV": {"covered": {"rev-vdW-DF2": -1.34, "r²SCAN+rVV10": -1.28, "optB88-vdW": -1.38, "RPBE": -0.41, "range": "0.97 eV, 88% of their mean size (0.10 eV without RPBE)", "signs": "agree"}, "clean": {"rev-vdW-DF2": -1.46, "r²SCAN+rVV10": -1.32, "optB88-vdW": -1.51, "RPBE": -0.73}}, "top_above_the_products_eV": {"covered": {"rev-vdW-DF2": 2.36, "r²SCAN+rVV10": 2.56, "optB88-vdW": 2.34, "RPBE": 2.25, "range": "0.31 eV, 13% of their mean size (0.22 eV without RPBE)"}, "clean": {"rev-vdW-DF2": 2.5, "r²SCAN+rVV10": 2.8, "optB88-vdW": 2.47, "RPBE": 2.3}}, "reaction_energy_eV": {"covered": {"rev-vdW-DF2": -2.31, "r²SCAN+rVV10": -2.48, "optB88-vdW": -2.3, "RPBE": -2.13, "range": "0.35 eV, 15% of their mean size (0.18 eV without RPBE)", "signs": "agree"}, "clean": {"rev-vdW-DF2": -2.37, "r²SCAN+rVV10": -2.57, "optB88-vdW": -2.37, "RPBE": -2.16}}, "rise_of_the_top_from_the_clean_face_eV": {"rev-vdW-DF2": 0.13, "r²SCAN+rVV10": 0.04, "optB88-vdW": 0.13, "RPBE": 0.33, "range": "0.29 eV, 184% of their mean size (0.09 eV without RPBE)", "signs": "agree"}, "rates": {"about": "By transition-state theory, at kT/h over the highest in free energy of the top and the two sides, with no tunnelling, diffusion or count of equivalent paths. Where two fragments meet, a constant is per site, and is to be multiplied by both coverages. The adsorbate's atoms vibrate harmonically on a rigid slab, with imaginary modes and those under 50 cm⁻¹ raised to that, which understates the entropy of what is loosely bound. They leave out the layer's own vibrations and the entropy of its arrangements.", "°C": [200, 300, 400], "forward": {"rev-vdW-DF2_zero_point_change_to_the_top_eV": -0.03, "rev-vdW-DF2_prefactor_over_the_top_at_300_°C_per_s": "7.0e+12", "log10_rate_constant_per_s": {"rev-vdW-DF2": [12.6, 12.7, 12.8], "r²SCAN+rVV10": [12.2, 12.4, 12.5], "optB88-vdW": [12.7, 12.8, 12.8], "RPBE": [11.8, 12.0, 12.2], "range": [0.9, 0.8, 0.6], "range_without_RPBE": [0.5, 0.4, 0.3]}}, "backward": {"rev-vdW-DF2_zero_point_change_to_the_top_eV": -0.04, "rev-vdW-DF2_prefactor_over_the_top_at_300_°C_per_s": "1.5e+13", "log10_rate_constant_per_s": {"rev-vdW-DF2": [-11.6, -7.2, -4.1], "r²SCAN+rVV10": [-13.7, -9.0, -5.6], "optB88-vdW": [-11.4, -7.1, -4.0], "RPBE": [-10.5, -6.3, -3.3], "range": [3.2, 2.7, 2.3], "range_without_RPBE": [2.3, 1.9, 1.6]}}, "from_the_gas": {"about": "Of an ideal gas that is trapped at every collision, and then either leaves or takes this step, on 15 sites a nm². It assumes a free way to where the path begins, which may be a ready hole in the layer, so the real chance may be orders of magnitude lower.", "collisions_per_site_and_s_at_10_Pa": [14000.0, 13000.0, 12000.0], "log10_chance_per_collision_if_the_way_in_is_free": {"rev-vdW-DF2": [0.0, 0.0, 0.0], "r²SCAN+rVV10": [0.0, 0.0, 0.0], "optB88-vdW": [0.0, 0.0, 0.0], "RPBE": [-0.2, -0.6, -0.9], "range": [0.2, 0.6, 0.9], "range_without_RPBE": [0.0, 0.0, 0.0]}}}, "in_rev-vdW-DF2": {"apart": {"O2*": "O to 1 Ir; O to 2 Ir", "O*": "O to 3 Ir"}, "along_the_path": {"before": {"eV_against_the_top_on_the_structures_mesh": -0.04, "parting_O1–O2_Å": 1.46, "bonded": "O to 1 Ir; O to 2 Ir"}, "top": {"eV_against_the_top_on_the_structures_mesh": 0.0, "parting_O1–O2_Å": 1.62, "bonded": "O to 1 Ir; O to 2 Ir"}, "after": {"eV_against_the_top_on_the_structures_mesh": -2.01, "parting_O1–O2_Å": 2.88, "bonded": "O to 3 Ir (×2)"}}, "at_the_top": {"bonds_to_the_slab_Å": {"O1–Ir(s)": [1.9], "O2–Ir(s)": [2.09, 2.1]}, "own_bonds_Å": {"O1–O2": 1.62}, "bader_charge_e": -0.85, "bader_charges_e": {"O1": -0.39, "O2": -0.45}, "work_function_eV": {"the_layer_alone": 6.14, "with_it": 6.22}, "wavenumbers_cm-1": "389i 173 258 271 480 573", "to_the_nearest_spectators_Å": ["O1–F(l) 2.72", "O2–F(l) 3.27", "O2–F(l) 3.35"], "structure_Å": "O1 0.00 0.00 1.79; O2 0.03 1.60 1.53; Ir(s) 0.02 -0.63 -0.01; Ir(s) -1.31 1.80 -0.06; Ir(s) 1.38 1.80 -0.05; F(l) -0.21 -2.42 3.03; F(l) -2.68 2.76 2.95; F(l) 2.95 2.43 2.95"}}, "notes": ["Some of the clean face's values are from a cell of another width."], "doubts": ["The barrier to getting through the layer from the gas has no estimate here, and may be what limits this step."], "run_times": ["a search for a fragment's layers with the learned potential PET-MAD (234 atoms): 5,997 s on 16 vCPUs (AMD EPYC).", "anneals by molecular dynamics, and relaxations with a learned potential, and not DFT (192 atoms): 169 s on one shared H100.", "relaxations with a learned potential, and not DFT (192 atoms): 3 s on one shared H100.", "rev-vdW-DF2 relaxation of a slab in our DFT code, 4 runs (192 atoms): 476 to 725 s each on 16 vCPUs (AMD EPYC).", "a run of our DFT code that needed more memory, 3 runs (192 to 194 atoms): 333 to 481 s each on 16 vCPUs (AMD EPYC).", "a run of our DFT code that needed more memory (192 atoms): 1,212 s on 32 vCPUs (AMD EPYC).", "rev-vdW-DF2 single point on a slab in our DFT code, with a search for lower electronic states (192 atoms): 1,584 s on 60 vCPUs (Intel Xeon).", "a search for a fragment's poses with the learned potential PET-MAD (152 atoms): 382 s on 16 vCPUs (Intel Xeon).", "a search for a step's saddles with the learned potential PET-MAD, 2 runs (152 to 194 atoms): 1,173 to 4,665 s each on 16 vCPUs (AMD EPYC, Intel Xeon).", "a search for a fragment's poses among spectators with the learned potential PET-MAD (194 atoms): 685 s on 16 vCPUs (AMD EPYC).", "rev-vdW-DF2 search for a saddle and its ends in our DFT code, with the learned potential PET-MAD choosing the steps (194 atoms): 3,435 s on 16 vCPUs (AMD EPYC).", "rev-vdW-DF2 single point on a slab in our DFT code, with a search for lower electronic states, 2 runs (192 to 194 atoms): 715 to 1,171 s each on 32 vCPUs (AMD EPYC).", "r²SCAN+rVV10 single point on a slab in our DFT code, with a search for lower electronic states, 2 runs (192 to 194 atoms): 820 to 1,039 s each on 16 vCPUs (AMD EPYC).", "optB88-vdW single point on a slab in our DFT code, with a search for lower electronic states, 2 runs (192 to 194 atoms): 357 to 528 s each on 16 vCPUs (AMD EPYC, Intel Xeon).", "RPBE single point on a slab in our DFT code, with a search for lower electronic states, 2 runs (192 to 194 atoms): 304 to 357 s each on 16 vCPUs (AMD EPYC, Intel Xeon).", "rev-vdW-DF2 single point on a slab in our DFT code, with a search for lower electronic states (192 atoms): 203 s on 16 vCPUs (AMD EPYC).", "rev-vdW-DF2 force constants of an adsorbate by finite differences in our DFT code (194 atoms): 1,497 s on 16 vCPUs (Intel Xeon)."]}